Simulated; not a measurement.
{"formula": "Sn3MoF9", "space_group": "Cc", "property": "spontaneous polarisation and its reversal", "method": {"name": "r²SCAN+U (U = 2.7 eV on Mo), with a search for a non-polar structure from which the Berry phase could be followed, at 0 K", "program": "The DFT code, with our own scripts for that search", "known_error": "The error of these figures isn't known, since our tests against measurement counted no such run."}, "notes": ["Of five far references that were found, DFT was given only the one that a learned potential, PET-OMat, chose after relaxing each itself. No value here is the potential's.", "References were sought only in the crystal's primitive cell. An antipolar order that needs a larger cell wasn't tried, and could lie far lower, even below the crystal.", "The search can miss a real ferroelectric, as in our tests it did NaNO₂, which reverses by turning its groups.", "The values leave out spin–orbit coupling.", "The remaining notes are on the crystal's structure and ground state.", "The gap in r²SCAN+U may be too narrow, but a U on Mo or W can also open a gap in a crystal that is really a metal.", "r²SCAN+U can choose the wrong magnetic order, or give one to a crystal that really has none."], "caution": "Some of these results are doubtful; see the notes after them.", "values": {"spontaneous_polarisation_μC_per_cm2": null, "switching_barrier_upper_bound_meV_per_atom": null, "polar_well_depth_upper_bound_meV_per_atom": null, "ideal_switching_field_upper_bound_MV_per_cm": null}, "structure": {"cell": {"a": 11.619, "b": 7.524, "c": 12.498, "beta": 108.96}, "sites": [["Sn", "4a", 0, 0.2072, 0], ["Sn", "4a", 0.132, 0.1318, 0.3252], ["Sn", "4a", 0.4921, 0.1912, 1.0405], ["Mo", "4a", 0.3102, 0.5482, 0.678], ["F", "4a", 0.0386, 0.2693, 0.1743], ["F", "4a", 0.2006, 0.2767, 0.0618], ["F", "4a", 0.0737, 0.0518, 0.5492], ["F", "4a", 0.1605, 0.379, 0.6569], ["F", "4a", 0.2696, 0.3208, 0.3062], ["F", "4a", 0.3558, 0.4286, 0.548], ["F", "4a", 0.4617, 0.2962, 0.1964], ["F", "4a", 0.6008, 0.1644, 0.9224], ["F", "4a", 0.4302, 0.3994, 0.8066]], "relaxed_in": "r²SCAN+U (U = 2.7 eV on Mo)", "starting_structure": "a calculated one from the Alexandria database"}, "ground_state": {"method": "r²SCAN+U", "program": "dft", "energy_above_hull_meV_per_atom": 38, "magnetic_order": "ferromagnetic", "kind_of_order_is_decided_in_this_method": false}, "notes_on_the_results": {"notes": ["This run failed a check, so its figures are only in these notes, as calculated, and aren't given as values. The non-polar structure that was found is so distant that, without a firm path to it, it says little of the polar well.", "No polarisation or barrier is given. The reference is a non-polar structure halfway to the reversed crystal, but the moments change on the way to it. Each atom is taken straight to a nearby place of its kind in the reversed copy, so routes on which a group turns far, and most on which layers slide, aren't tried.", "Relaxed with its symmetry held, the reference has space group C2/c, and came out 51.9 meV per atom above the crystal.", "With its own axes and origin, it has a = 11.191 Å, b = 8.173 Å, c = 12.672 Å and beta = 112.69°, with Sn at 4c (0.25, 0.25, 0), Sn at 8f (0.1931, 0.1865, 0.3212), Mo at 4a (0, 0, 0), F at 4e (0, 0.0918, 0.25), F at 8f (0.0295, 0.1953, 0.911), F at 8f (0.1332, 0.1505, 0.4684), F at 8f (0.1647, 0.0929, 0.131) and F at 8f (0.2345, 0.4566, 0.128).", "The search found only far references, which take a large shear, or a shift of over 1.2 Å for some atom or 0.56 Å as a root mean square. A real crystal may well not switch by so long a route.", "The remaining notes are on the crystal's structure and ground state.", "The crystal's relaxation moved far from the starting structure.", "The magnetic order is undecided, since the lowest states are too close to rank with confidence."]}, "run_times": {"this_property": ["The learned potential PET-OMat, screening of polarisation-switching paths (26 atoms, 5 paths): 53 s on 4 vCPUs (Intel Xeon).", "r²SCAN+U relaxation, 2 runs (26 atoms, 24 k-points, spin-polarised): 43 s (9 steps) and 3.6 min (23 steps) on 16 vCPUs.", "r²SCAN+U single point (26 atoms, 72 k-points, spin-polarised): 22 s on 16 vCPUs (AMD EPYC).", "r²SCAN+U single point with band energies, 3 runs (26 atoms, 72 k-points, spin-polarised): from 24 s (bands at 15 k-points) to 43 s (bands at 52 k-points) on 16 vCPUs (AMD EPYC), summing to 96 s.", "r²SCAN+U single point with Berry-phase polarisation, 11 runs (26 atoms, 32 k-points, spin-polarised): 15 to 28 s each on 16 vCPUs, summing to 3.9 min.", "Together these used 2.8 vCPU-hours."]}}